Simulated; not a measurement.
{"formula": "Bi2NiMnO6", "space_group": "C2/c", "property": "Bader charges", "method": {"name": "r²SCAN+U (U = 2.4 eV on Ni and 1.7 eV on Mn), with Bader's analysis of the density", "program": "our DFT code", "known_error": "In our tests on over 100 crystals, our DFT code's and VASP's mean charges of an element differed by 0.01 e in the median, and by about 0.3 e at most, in perchlorates, where our DFT code's match a calculation with all the electrons."}, "notes": ["A Bader charge is not an oxidation state: in a salt it's usually smaller, and in an alloy it also counts how the atoms share the space.", "Our own script averages the atoms' charges, and gives any maximum of the density on a bond between two like atoms of a non-metal or metalloid to those atoms.", "The values leave out spin–orbit coupling.", "The remaining notes are on the crystal's structure and ground state.", "In our tests on oxides, the gap in r²SCAN with a U missed measured ones by 0.5 eV on average, and was about as often too wide as too narrow.", "r²SCAN+U can choose the wrong magnetic order, or give one to a crystal that really has none."], "caution": "The crystal's structure or ground state is in some doubt; see the notes after the results.", "values": {"mean_charges_e": {"Bi": 1.96, "Ni": 1.36, "Mn": 1.99, "O": -1.21}, "mean_basin_volumes_Å3": {"Bi": 17.0, "Ni": 8.7, "Mn": 6.7, "O": 11.4}}, "structure": {"cell": {"a": 9.479, "b": 5.432, "c": 9.583, "beta": 107.8}, "sites": [["Bi", "8f", 0.1324, 0.2206, 0.6248], ["Ni", "4e", 0, 0.2379, 0.25], ["Mn", "4c", 0.25, 0.25, 0], ["O", "8f", 0.0912, 0.1938, 0.0819], ["O", "8f", 0.1512, 0.0382, 0.8426], ["O", "8f", 0.1604, 0.4648, 0.3862]], "relaxed_in": "r²SCAN+U (U = 2.4 eV on Ni and 1.7 eV on Mn)", "starting_structure": "a calculated one from the Materials Project"}, "ground_state": {"method": "r²SCAN+U", "program": "our DFT code", "energy_above_hull_meV_per_atom": 15, "magnetic_order": "ferromagnetic"}, "notes_on_the_results": {"notes": ["The remaining notes are on the crystal's structure and ground state.", "The crystal's relaxation began in space group C2 with 20 atoms in the primitive cell, and ended within 0.03 Å of the higher symmetry of space group C2/c.", "The gap depends on the magnetic order: on the k-points of the final runs in r²SCAN+U, an order with opposed spins at +13.3 meV per Ni or Mn atom has a gap about 0.3 eV wider than the given order's."]}, "run_times": {"this_property": ["Our DFT code, r²SCAN+U single point with Bader charges (20 atoms, 192 k-points, spin-polarised): 68 s on 16 vCPUs (AMD EPYC)."]}}